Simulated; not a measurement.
{"property": "binding of a point defect to a dislocation", "host": "GaAs", "host_structure": "zinc-blende", "dislocation": "Lomer edge dislocation", "burgers_vector": "1/2⟨110⟩, 4.01 Å long", "line": "⟨110⟩", "glide_plane": "{001}", "core": "As core", "form": "5/7 ring (rings as seen along the line)", "defect": "Ti in place of Ga", "series": ["Substitutes for Ga, and its vacancy, at the Lomer edge dislocation (As core) in GaAs, by defect", "Ti in place of Ga at the dislocations of GaAs, by dislocation"], "definition": "The defect's energy in the perfect crystal less that at its best place found at the core, each over the same cell without it, so that a positive value means attraction. The defect is defined by the atoms added and removed, and may take any shape. The main value has the Fermi level 47% of the way up each method's own gap, which is about as near to the middle as the clean cores stay neutral in HSE06, and on each side the charge that HSE06 makes stable there, among those found. The cores' own bands keep their filling.", "cell": "A periodic cell of 560 atoms, 16.0 Å long along the line, has two straight dislocations of opposite sign. Each lies 20 Å from the nearest other, and the cell was strained to cancel its mean stress, except along the line. The two cores are chemically unlike, and can carry opposite charges, which shifts each one's electrostatic potential. One dislocation takes the defect.", "method": "Plane-wave PAW DFT in our DFT code, at 0 K, with no vibrations or spin–orbit coupling. Every run has a cutoff of 330 eV (the middle of its fade, and below the program's default for many elements), with our DFT code's larger frozen core for As, and Gaussian smearing of 0.01 eV. r²SCAN relaxed the structures, at its own lattice. The values in HSE06 and a dielectric-dependent r²SCAN hybrid (8.6% exact exchange, which is 1/ε∞ in r²SCAN) are single points on those. Each supercell's energy follows our DFT code's search for lower electronic states, magnetic ones included. The reference is a perfect supercell of 576 atoms with the same length along the line. Forces are under 0.02 eV/Å, at the k-point (¼, ¼, ¼). Charged cells have Kumagai and Oba's correction, with r²SCAN's static permittivity (a mean of 13.7), and the two cells are aligned by the potential at the atoms farthest from the cores. A charge counts only where our own test finds its carriers bound to the defect, and not spread through the cell or along a core. A carrier that only a hybrid's own relaxation would trap is missed.", "search": "At the core the learned potential PET-MAD made 56 relaxations, from unlike sites and from random leaps. At each charge of the main search another learned potential relaxed 36 starts. DFT relaxed 12 structures: the lowest of those and some sites picked for their strain or bonding, and at other charges its own lowest and some with a bond opened. The perfect crystal was searched likewise, with 3 in DFT.", "known_errors": "This kind of calculation missed its small check against measurements. In Si, r²SCAN binds neutral O 44% and neutral B 90% more strongly than measured, and neutral Au 53% more weakly, though measurements average over sites. A weaker check of sites, mostly against images of nitride alloys, passed with 9 of 10: in eight cases in GaN, AlN and diamond (four from one experiment) r²SCAN puts the solute on the observed side of the core, as its size alone would, and in GaN it picks the dislocation that gathers more Al, but not the one that gathers more Mg. Binding energies in other hosts, and the charge levels, are unchecked. In 15 repeats, a cell with 1.8 times the atoms changed r²SCAN's binding by 0.025 eV (3%) on average, and by up to 0.08 eV (20%) for a charged dopant in GaAs. In 5, a longer line changed it by 0.016 eV (1%) on average. In 29 random cases, two searches from different seeds, one twice as wide and neither with exchanges of atoms, gave main values within 0.05 eV in 25. For a vacancy and an interstitial in SiC they differed by 0.6 and 0.7 eV (19 and 66%). In 6 cases the energy at some charge differed by over 0.1 eV, so the other charges and the levels are less sure. On 67 bindings in 14 semiconductors, r²SCAN in VASP differed by 0.024 eV (2%) on average, and at most by 0.18 eV (43%), for Cu in InP. That leaves out five in which VASP ended in another spin state, and those in which it gave no value. In 58 tests of r²SCAN, PBEsol and RPBE on small cells, these settings gave forces within 0.5% of those at 600 eV with the default cores.", "doubts": ["A charged defect's binding here includes the electrostatic potential of a charged line, which depends on the distance to the other core, and in a real crystal on its screening.", "Some of these results are doubtful; see the notes after them."], "charge": {"at_the_core": -1, "in_the_perfect_crystal": 0}, "binding_energy_eV": {"r²SCAN": 0.69, "HSE06": 0.78, "dielectric-dependent r²SCAN hybrid": 0.81}, "by_charge": {"+1": {"r²SCAN at the core": "4 As at 2.46–2.56 Å, 0.0 μB, but not stable while the clean core is neutral, so the core itself may hold these carriers", "r²SCAN in the perfect crystal": "4 As at 2.47–2.48 Å, 0.0 μB"}, "0": {"r²SCAN at the core": "4 As at 2.56–2.67 Å, 1.0 μB", "r²SCAN in the perfect crystal": "4 As at 2.51 Å, 1.0 μB", "binding_eV": {"r²SCAN": 0.48, "HSE06": 0.48}}, "−1": {"r²SCAN at the core": "4 As at 2.59–2.70 Å, 2.0 μB", "r²SCAN in the perfect crystal": "4 As at 2.52 Å, 2.0 μB", "binding_eV": {"r²SCAN": 1.23, "HSE06": 1.31}}}, "charge_levels": {"about": "Transitions between the charges that count, in eV above the perfect crystal's valence edge, so with no shallow, hydrogen-like ones. HSE06 has only the charges that r²SCAN makes stable in or near its gap, at the core or in the crystal. The core's are given only within the window in which the clean core stays neutral, as judged by the clean array's bands and by opening a bond to trap two carriers.", "r²SCAN": {"crystal's_gap": 0.96, "in_the_perfect_crystal": {"+1/0": 0.37}, "window": [0.24, 0.37], "at_the_core": "none found", "binding_eV_with_the_Fermi_level_at_the_window's_ends": [0.35, 0.61]}, "HSE06": {"crystal's_gap": 1.36, "in_the_perfect_crystal": {"+1/0": 0.29, "0/−1": 1.17}, "window": [0.28, 0.69], "at_the_core": {"0/−1": 0.34}, "binding_eV_with_the_Fermi_level_at_the_window's_ends": [0.47, 0.83]}}, "structures_in_r²SCAN": {"about": "Of the main states. Atoms are given in Å from the guest, with z along the line, and at the core y normal to {001}. The crystal's nearest neighbours are 2.45 Å apart. A Löwdin charge depends on its basis, and suits only a comparison of the two places.", "clean_core": {"period_ang": 4.01, "in_8.02_ang_of_line": {"rings_of_3_4_5_or_7_atoms": {"5": 4, "7": 4}, "atoms_without_their_four_usual_neighbours": {"As bonded to 1 As and 3 Ga": 4}}, "shortest_and_longest_bonds_ang": {"Ga–As": [2.36, 2.66], "As–As": [2.49, 2.49]}, "least_and_greatest_bond_angle_deg": [93, 127]}, "at_the_core": {"ang_from_the_core's_middle": 3.1, "side": "away from the extra half-plane (stretched)", "clean_site's_Voronoi_volume_percent_over_the_crystal's": 18.9, "clean_site's_neighbours": {"As": 4}, "electron's_potential_energy_at_the_clean_site_over_the_far_atoms'_eV": -0.63, "nearest_atoms": "4 As at 2.59–2.70 Å", "ang_off_its_site": 0.14, "host_atoms_that_moved_over_0.3_bonds": 0, "Lowdin_charge_e": 0.84, "moment_added_to_the_cell_muB": 2.0, "guest's_Hirshfeld_moment_muB": 1.63, "charge_correction_eV": 0.04, "atoms": ["Ti 0.00 0.00 0.00", "As 0.00 -1.66 1.98", "As 0.00 -1.66 -1.99", "As 2.40 1.25 0.00", "As -2.40 1.25 0.00", "Ga 0.00 -0.19 3.98", "Ga 0.00 -0.19 -3.99", "Ga 2.03 -3.16 2.02", "Ga 2.03 -3.16 -2.02", "Ga -2.03 -3.16 -2.02", "Ga -2.03 -3.16 2.02", "Ga 2.78 2.61 1.99", "Ga -2.78 2.61 -1.99", "Ga 2.78 2.61 -2.00", "Ga -2.78 2.61 1.99", "Ga 4.34 -0.27 0.00", "Ga -4.34 -0.27 0.00"]}, "in_the_perfect_crystal": {"nearest_atoms": "4 As at 2.51 Å", "ang_off_its_site": 0.0, "host_atoms_that_moved_over_0.3_bonds": 0, "Lowdin_charge_e": 0.92, "moment_added_to_the_cell_muB": 1.0, "guest's_Hirshfeld_moment_muB": 0.88, "relaxation_volume_from_the_cell's_pressure_ang3": 5.9, "atoms": ["Ti 0.00 0.00 0.00", "As 1.20 -0.85 -2.04", "As -0.02 2.51 0.00", "As 1.20 -0.85 2.04", "As -2.37 -0.82 0.00", "Ga 0.00 0.00 4.02", "Ga 0.00 0.00 -4.02", "Ga 2.32 3.28 0.00", "Ga -2.32 -3.28 0.00", "Ga -1.17 3.30 -2.01", "Ga -1.17 3.30 2.01", "Ga -3.50 0.00 -2.01", "Ga -3.50 0.00 2.01", "Ga 3.50 -0.01 2.02", "Ga 1.17 -3.30 -2.02", "Ga 3.50 -0.01 -2.02", "Ga 1.17 -3.30 2.02"]}}, "notes_on_the_results": {"doubts": ["In r²SCAN the clean cell would itself take up charge at that Fermi level, so the neutral line isn't the true reference there.", "So whatever happens over about 5 Å from a core may owe more to the cell than to a lone dislocation."]}, "run_times": ["r²SCAN relaxation of the host alone in the dipole's cell, with a search for lower electronic states, in our DFT code (560 atoms): 49 s on one H200.", "a search of a defect's sites and shapes, with the learned potential PET-MAD, 2 runs (560 to 576 atoms): 186 to 213 s each on 16 vCPUs (AMD EPYC, Intel Xeon).", "r²SCAN relaxation of the defect in the dipole's cell, with a search for lower electronic states, in our DFT code, 12 runs (560 atoms): 83 to 344 s each on one H100.", "relaxations with a learned potential, and not DFT, 6 runs (560 to 576 atoms): 4 to 7 s each on one shared H100.", "HSE06 single point of the defect in the dipole's cell, with a search for lower electronic states, in our DFT code, 3 runs (560 atoms): 140 to 285 s each on one H100.", "HSE06 single point of the host alone in the dipole's cell, with a search for lower electronic states, in our DFT code (560 atoms): 83 s on one H200.", "r²SCAN relaxation of carriers that the clean core traps, in the dipole's cell, with a search for lower electronic states, in our DFT code (560 atoms): 52 s on one H100.", "r²SCAN relaxation of carriers that the clean core traps, in the dipole's cell, with a search for lower electronic states, in our DFT code (560 atoms): 59 s on one H200.", "dielectric-dependent r²SCAN hybrid single point of the defect in the dipole's cell, with a search for lower electronic states, in our DFT code (560 atoms): 161 s on one H100.", "dielectric-dependent r²SCAN hybrid single point of the host alone in the dipole's cell, with a search for lower electronic states, in our DFT code (560 atoms): 116 s on one H200.", "r²SCAN relaxation of the host alone in the perfect supercell, with a search for lower electronic states, in our DFT code (576 atoms): 41 s on one H100.", "r²SCAN relaxation of the defect in the perfect supercell, with a search for lower electronic states, in our DFT code, 3 runs (576 atoms): 82 to 144 s each on one H100.", "HSE06 single point of the defect in the perfect supercell, with a search for lower electronic states, in our DFT code, 3 runs (576 atoms): 124 to 428 s each on one H100.", "HSE06 single point of the host alone in the perfect supercell, with a search for lower electronic states, in our DFT code (576 atoms): 87 s on one H200.", "dielectric-dependent r²SCAN hybrid single point of the defect in the perfect supercell, with a search for lower electronic states, in our DFT code (576 atoms): 572 s on one H100.", "dielectric-dependent r²SCAN hybrid single point of the host alone in the perfect supercell, with a search for lower electronic states, in our DFT code (576 atoms): 114 s on one H200."]}